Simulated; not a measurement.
{"material": "amorphous Si₅₀Al₃₃Ca₁₇ oxide", "family": "silicate glasses and oxynitrides", "design": {"base": "Si", "second": "Al", "second_percent": 33, "third": "Ca", "third_percent": 17, "fourth": null, "fourth_percent": 0, "nitrogen": 0}, "nominal_atomic_percent": {"Al": 12.38, "Ca": 6.38, "O": 62.48, "Si": 18.76}, "method": "One cell of this glass, which learned potentials quenched from the melt and DFT then relaxed. One cell's values scatter about the glass's. Springs kept the hot anions from pairing. So fast a quench leaves more disorder than a real glass has, and the composition may really crystallise or unmix. VASP then calculated the cells in r²SCAN+rVV10 at one k-point, without spin. A cell counts as relaxed if no force is over 0.15 eV/Å. A learned potential proposes how the ions follow a strain or a field, and directions in which it slides are pinned. That can leave one cell's modulus a fifth too high. The moduli are Voigt's averages, an upper bound. Neighbours are counted within 1.32 times the cation's usual distance to its three nearest anions, and their means are over the cations. The mean bond length averages each kind of bond's median. The formation energy is from the elements' crystals and molecules, whose runs had their own cutoff and k-meshes, with no correction. The electrons' responses are plain r²SCAN's. The spectrum is of independent electrons on a finer mesh, with the empty bands raised by HSE06's shift. Tauc's line is fitted where α is 30,000 to 200,000 per cm, and no gap is given where it ends well below the cells' lowest transitions. The index is at 633 nm, from ε∞ in a finite field, with that spectrum's dispersion.", "check_against_measurements": {"summary": "Against measurements on dense films and bulk glasses of oxides and oxynitrides, this method's mean error, and its root-mean-square error in a change, were: density 1% low and 5% (45 cases); Young's modulus 18% low and 21% (29 cases); index 1% high and 3% (34 cases); dielectric constant κ 3% low and 37% (76 cases); Tauc gap 13% low and 23% (31 cases, and 1 with no value). Over amorphous materials of all sorts, they were 1% high and 2% for 50 bond lengths, and 1% high and 13% for 53 coordination numbers. No formation energy or thermal conductivity was compared.", "properties": {"density": {"bar": "met", "least_change_taken_as_resolved": "12%"}, "Young's modulus": {"bar": "missed, with an error in a change of 21% (23% among films), against a bar of 11% and 64% for predicting no change", "least_change_taken_as_resolved": "26%"}, "refractive index": {"bar": "missed, with an error in a change of 4.1% among films, against a bar of 3.5% and 19% for predicting no change", "least_change_taken_as_resolved": "7%"}, "dielectric constant κ": {"bar": "missed, with an error in a change of 37% (45% among films), against a bar of 15% and 90% for predicting no change", "least_change_taken_as_resolved": "57%"}, "Tauc gap": {"bar": "missed, with an error in a change of 23%, against a bar of 9% and 39% for predicting no change", "least_change_taken_as_resolved": "26%"}, "mean bond length": {"bar": "missed, with an error in a change of 2.7% among films, against a bar of 2% and 22% for predicting no change", "least_change_taken_as_resolved": "4%"}, "mean coordination number": {"bar": "missed, with an error in a change of 13% (15% among films), against a bar of 10% and 69% for predicting no change", "least_change_taken_as_resolved": "17%"}}}, "atoms_in_the_cell": {"Al": 12, "Ca": 7, "O": 61, "Si": 18}, "density_g_per_cm3": 2.792, "youngs_modulus_gpa": 92.69, "mean_coordination": 4.649, "mean_bond_length_angstrom": 1.899, "formation_energy_ev_per_atom": -3.139, "static_dielectric_constant": 7.322, "refractive_index": 1.604, "tauc_gap_ev": 6.587, "bulk_modulus_gpa": 59.567, "shear_modulus_gpa": 37.355, "electronic_dielectric_constant": 2.538, "hse06_gap_between_levels_at_gamma_ev": 5.958, "failures": [], "structure_from_the_learned_potential": {"cubic_cell_side_angstrom": 10.784, "positions_angstrom": {"Al": [[10.702, 5.44, 5.718], [4.08, 2.278, 6.852], [1.694, 0.853, 8.563], [6.46, 3.864, 3.363], [5.419, 3.729, 0.71], [0.341, 6.736, 8.25], [5.453, 10.369, 3.293], [5.552, 0.176, 0.229], [7.07, 6.569, 1.421], [10.112, 7.953, 4.993], [7.624, 1.469, 1.486], [1.695, 9.891, 0.577]], "Ca": [[9.628, 0.206, 9.8], [1.012, 2.979, 4.318], [8.14, 9.961, 6.673], [8.385, 4.991, 10.059], [2.172, 9.912, 3.588], [6.251, 7.007, 6.548], [5.2, 6.253, 9.73]], "O": [[10.399, 6.906, 6.606], [4.809, 1.846, 0.049], [4.128, 4.419, 1.745], [6.864, 9.907, 4.244], [8.884, 0.292, 1.955], [8.903, 2.62, 0.813], [6.56, 2.919, 1.854], [5.633, 0.186, 8.979], [9.87, 6.073, 4.251], [3.586, 9.545, 7.762], [9.705, 1.381, 6.249], [0.653, 2.209, 8.889], [10.201, 9.624, 5.737], [7.282, 0.822, 10.582], [3.105, 7.646, 5.815], [2.82, 2.478, 2.902], [1.591, 5.39, 5.193], [1.233, 0.285, 7.024], [9.306, 8.832, 3.273], [4.725, 6.946, 1.308], [2.606, 8.447, 0.86], [10.414, 4.134, 2.559], [9.891, 6.886, 9.525], [6.097, 9.168, 7.031], [5.867, 5.565, 3.213], [1.072, 7.871, 4.292], [7.64, 3.214, 6.539], [9.405, 3.482, 8.325], [8.104, 4.147, 3.834], [0.503, 9.836, 1.88], [1.19, 10.563, 9.852], [0.816, 0.743, 4.466], [10.67, 4.081, 10.611], [6.625, 2.823, 8.954], [0.751, 4.988, 8.294], [9.382, 8.985, 0.477], [7.509, 7.283, 10.533], [1.803, 7.653, 8.218], [8.17, 0.892, 8.138], [4.16, 0.528, 4.008], [2.678, 0.354, 1.399], [2.432, 2.682, 0.114], [3.262, 6.387, 3.478], [10.221, 3.791, 5.882], [4.973, 9.324, 0.193], [8.723, 9.118, 8.793], [0.601, 2.06, 1.639], [5.258, 2.952, 4.203], [4.971, 0.803, 6.661], [6.985, 7.922, 2.549], [6.143, 0.365, 1.901], [4.423, 4.089, 9.895], [8.65, 5.858, 1.816], [3.259, 1.923, 8.503], [6.882, 5.318, 8.099], [5.063, 3.682, 7.032], [4.317, 9.09, 2.805], [3.034, 2.468, 5.456], [8.141, 7.879, 5.193], [6.474, 5.132, 0.455], [4.431, 7.043, 7.89]], "Si": [[3.182, 7.944, 7.463], [0.124, 3.699, 9.013], [3.716, 2.664, 9.922], [9.207, 2.861, 6.771], [9.177, 5.107, 3.127], [5.045, 10.244, 7.538], [2.214, 1.879, 1.501], [2.24, 6.802, 4.697], [4.146, 8.511, 1.304], [4.41, 5.787, 2.504], [7.707, 8.606, 3.786], [10.325, 3.211, 1.194], [3.917, 2.11, 4.117], [6.539, 3.816, 7.615], [8.836, 8.066, 9.985], [6.94, 1.238, 9.037], [9.694, 9.709, 1.924], [0.145, 0.294, 5.846]]}}, "structure_relaxed_by_dft": {"cubic_cell_side_angstrom": 10.745, "positions_angstrom": {"Al": [[10.671, 5.408, 5.724], [4.056, 2.293, 6.828], [1.695, 0.832, 8.521], [6.449, 3.835, 3.365], [5.403, 3.7, 0.706], [0.332, 6.722, 8.228], [5.435, 10.33, 3.287], [5.539, 0.172, 0.22], [7.026, 6.54, 1.426], [10.067, 7.905, 4.971], [7.599, 1.464, 1.491], [1.697, 9.831, 0.569]], "Ca": [[9.597, 0.231, 9.773], [0.988, 2.951, 4.299], [8.113, 9.929, 6.656], [8.353, 4.977, 10.019], [2.179, 9.856, 3.581], [6.206, 6.981, 6.499], [5.198, 6.237, 9.689]], "O": [[10.356, 6.884, 6.59], [4.798, 1.848, 0.051], [4.114, 4.388, 1.746], [6.845, 9.887, 4.245], [8.858, 0.3, 1.972], [8.865, 2.618, 0.795], [6.537, 2.898, 1.858], [5.617, 0.197, 8.944], [9.843, 6.048, 4.249], [3.562, 9.543, 7.732], [9.659, 1.358, 6.2], [0.649, 2.19, 8.838], [10.154, 9.571, 5.713], [7.262, 0.827, 10.544], [3.097, 7.641, 5.791], [2.803, 2.464, 2.89], [1.594, 5.363, 5.185], [1.233, 0.275, 6.982], [9.278, 8.791, 3.273], [4.739, 6.908, 1.304], [2.603, 8.385, 0.852], [10.393, 4.116, 2.547], [9.839, 6.87, 9.492], [6.07, 9.144, 6.996], [5.868, 5.54, 3.206], [1.063, 7.838, 4.271], [7.59, 3.192, 6.505], [9.358, 3.467, 8.303], [8.093, 4.113, 3.824], [0.517, 9.788, 1.878], [1.191, 10.516, 9.813], [0.813, 0.719, 4.424], [10.653, 4.07, 10.57], [6.599, 2.84, 8.932], [0.746, 4.974, 8.242], [9.34, 8.958, 0.484], [7.458, 7.262, 10.497], [1.782, 7.654, 8.192], [8.158, 0.928, 8.099], [4.132, 0.513, 4.002], [2.689, 0.333, 1.383], [2.416, 2.669, 0.111], [3.264, 6.375, 3.467], [10.176, 3.765, 5.871], [4.966, 9.281, 0.175], [8.67, 9.119, 8.776], [0.588, 2.02, 1.621], [5.238, 2.935, 4.203], [4.969, 0.833, 6.631], [6.95, 7.903, 2.542], [6.121, 0.357, 1.893], [4.395, 4.089, 9.858], [8.617, 5.844, 1.81], [3.247, 1.911, 8.468], [6.869, 5.324, 8.058], [5.024, 3.706, 7.011], [4.313, 9.044, 2.795], [3.001, 2.463, 5.44], [8.101, 7.836, 5.181], [6.458, 5.096, 0.452], [4.414, 7.039, 7.869]], "Si": [[3.163, 7.938, 7.438], [0.128, 3.683, 8.971], [3.698, 2.662, 9.881], [9.156, 2.829, 6.752], [9.157, 5.09, 3.116], [5.029, 10.23, 7.503], [2.204, 1.855, 1.493], [2.235, 6.776, 4.681], [4.146, 8.465, 1.294], [4.403, 5.756, 2.502], [7.678, 8.577, 3.78], [10.294, 3.195, 1.182], [3.893, 2.098, 4.108], [6.508, 3.821, 7.583], [8.784, 8.049, 9.956], [6.921, 1.255, 9.003], [9.668, 9.675, 1.929], [0.142, 0.276, 5.807]]}}, "run_times": ["melt and quench on the learned potential PET-MAD-S 1.6 (with VASP's single points, to correct its pressure), 6 runs (96 to 99 atoms): 4,259 to 7,549 s each on 4 vCPUs (AMD EPYC, Intel Xeon).", "r²SCAN+rVV10 relaxation in VASP, 6 runs (96 to 99 atoms): 359 to 980 s each on 16 vCPUs (AMD EPYC, Intel Xeon).", "r²SCAN response to a field in VASP, 4 runs (96 to 99 atoms): 851 to 1,695 s each on 16 vCPUs (AMD EPYC, Intel Xeon).", "r²SCAN+rVV10 force constants in VASP, 4 runs (96 to 99 atoms): 547 to 868 s each on 16 vCPUs (AMD EPYC, Intel Xeon).", "r²SCAN+rVV10 elastic constants in VASP, 6 runs (96 to 99 atoms): 595 to 1,084 s each on 16 vCPUs (AMD EPYC, Intel Xeon).", "HSE06 levels in VASP, 4 runs (96 to 99 atoms): 132 to 221 s each on 16 vCPUs (AMD EPYC).", "r²SCAN optical spectrum in VASP, 4 runs (96 to 99 atoms): 464 to 767 s each on 16 vCPUs (AMD EPYC, Intel Xeon)."]}